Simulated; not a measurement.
{"formula": "Ta2Nb6V", "space_group": "P-1", "property": "magnetic ground state among collinear orders", "method": {"name": "r²SCAN", "program": "dft", "known_error": "On metals of V to Ni other than oxides and halides in our tests, it told rightly whether a magnet has a net moment or is an antiferromagnet in 82 of 96, made strong magnets' net moments 14% too large on average, and gave moments to 13 of 22 that have no magnetic order. Its competing phases and elements may have used any of our builds. Put on one zero, their energies agreed within 0.13 meV per atom in nine of ten, but about one magnetic run in fifty ended in another state."}, "notes": ["The moments are spins alone, and a site's is that within a sphere whose radius is about 0.4 of its atom's shortest bond.", "A label such as Nb2 counts that element's sites, in the structure's order.", "The values with spin–orbit coupling rest on a further run, with no atom moved and the spins started along c. All the others leave it out.", "Plain r²SCAN's moments in the antiferromagnetic metals that we tested were about right where the measured ones are large, but 1 to 2 μB too high where those are about 2 μB or less. Plain r²SCAN also gives moments, small or large, to many metals that have no magnetic order."], "caution": "Some of these results are doubtful; see the notes after them.", "values": {"magnetic_order": "antiferromagnetic", "kind_of_order_is_decided_in_this_method": true, "net_moment_μB_per_formula_unit": 0.0, "site_moments_μB": {"Ta": [0.04, -0.04], "Nb2": [0.04, -0.04], "V": [1.53, -1.53]}, "with_spin_orbit": {"sizes_of_spin_moments_μB": {"V": 1.55}}, "without_it_on_the_same_k_points": {"sizes_of_spin_moments_μB": {"V": 1.56}}, "list_of_orders": [{"order": "the ground state's order (spins opposed in all of the V–V pairs at 2.85 Å, all at 7.14 Å and none at 8.01 Å)", "energy_meV_per_magnetic_atom": -18.7}, {"order": "spins opposed in all of the V–V pairs at 2.85 Å, all at 7.14 Å and all at 8.01 Å", "energy_meV_per_magnetic_atom": -10.2}, {"order": "spins opposed in all of the V–V pairs at 2.85 Å, none at 7.14 Å and none at 8.01 Å", "energy_meV_per_magnetic_atom": -8.4}, {"order": "spins opposed in all of the V–V pairs at 2.85 Å, all at 7.14 Å and half at 8.01 Å", "energy_meV_per_magnetic_atom": -7.0}, {"order": "parallel spins", "energy_meV_per_magnetic_atom": 0}]}, "structure": {"cell": {"a": 2.846, "b": 7.151, "c": 8.021, "alpha": 79.17, "beta": 89.97, "gamma": 82.39}, "sites": [["Ta", "2i", 0.1158, 0.6676, 0.5546], ["Nb", "2i", 0.2276, 0.3302, 0.1091], ["Nb", "2i", 0.3425, 0.9985, 0.6722], ["Nb", "2i", 0.4446, 0.6732, 0.2196], ["V", "1a", 0, 0, 0]], "relaxed_in": "r²SCAN", "starting_structure": "a calculated one from the Alexandria database"}, "ground_state": {"method": "r²SCAN", "program": "dft", "energy_above_hull_meV_per_atom": 44}, "notes_on_the_results": {"notes": ["By their coarse meshes of k-points, the list's energies can be several meV off.", "Spins are opposed in all of the V–V pairs at 2.85 Å. The spins form alternating (110) layers, 2.7 Å apart.", "This is the lowest state found from 13 collinear starts. The list's distances and energies, per V, are from rougher runs with fewer k-points, on the structure relaxed from parallel spins. With the two compared states relaxed and with the full k-points, this state lies 13.6 meV per V below parallel spins. The list leaves out further states, from −5.6 up."]}}